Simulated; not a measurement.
{"formula": "MoPt6Zn", "space_group": "P4/mmm", "property": "orbital make-up of the electronic states", "method": {"name": "r²SCAN, with Löwdin's projections of the states", "program": "our DFT code", "known_error": "In our tests on 61 crystals, our DFT code and VASP agreed within 0.05 eV on a centre and 1 point on a share nine times in ten, but another choice of orbitals often changes a share by 10 to 60% of itself, and typically moves a centre by 0.1 eV, or by 0.3 for an early metal's d and 0.7 for a metal's p."}, "notes": ["Our DFT code projects the states on free atoms' orbitals, made orthogonal by Löwdin's method, and our own script averages over energy, so counts and shares are approximate.", "A shell's centre is the mean energy of the middle 80% of its filled states, over all its element's atoms, and its marks are the means around their 10% and 90% points. Its count includes its share of the bonds, so a formally empty shell has one too.", "In our tests against measurement (in arXiv:1505.05245 and arXiv:2007.11150), r²SCAN put the d states of Zn and Cd 1.6 to 3.2 eV too high.", "Energies are from the Fermi level, and states are counted down to −12 eV, or −17 for Mo 4d and Zn 3d. A shell may have gaps between its marks, so its centre is a mean and needn't be a level. Weight in a distant band can pull a mark far out, and the centre too.", "Densities of states are of both spins, and are converged to about 5%, except beside narrow peaks and in dips. Those at the Fermi level are averaged over about 0.1 eV, so beside a steep edge they take in its tail.", "The rest of the states lies in shells that aren't named, such as most elements' outer s, or in no orbital, as between the atoms. Most metals' empty p shells aren't projected on, so their neighbours' counts and shares take in part of that weight.", "These states are calculated without spin–orbit coupling, which would split Pt 5d.", "The remaining notes are on the crystal's structure and ground state.", "r²SCAN can give a metal moments that are too large, or that the real one lacks, and can choose the wrong order."], "structure": {"cell": {"a": 3.925, "c": 7.797}, "sites": [["Mo", "1a", 0, 0, 0], ["Pt", "1c", 0.5, 0.5, 0], ["Pt", "1d", 0.5, 0.5, 0.5], ["Pt", "4i", 0, 0.5, 0.2463], ["Zn", "1b", 0, 0, 0.5]], "relaxed_in": "r²SCAN", "starting_structure": "a calculated one, made by putting other elements into a structure from the Materials Project or the Crystallography Open Database and relaxing it with the learned potential PET-OMat"}, "values": {"filled_shells": {"Mo 4d": {"electrons_per_atom": 5.1, "centre_eV": -3.68, "lower_mark_eV": -6.7, "upper_mark_eV": -0.6}, "Pt 5d": {"electrons_per_atom": 9.0, "centre_eV": -3.8, "lower_mark_eV": -6.5, "upper_mark_eV": -1.2}, "Zn 3d": {"electrons_per_atom": 10.0, "centre_eV": -7.39, "lower_mark_eV": -7.7, "upper_mark_eV": -6.1}}, "states_at_the_fermi_level_per_eV_per_atom": 0.52, "mean_states_per_eV_per_atom_in_ranges_from_the_fermi_level": {"−1.5 to 0 eV": 0.73, "−0.3 to 0 eV": 0.65, "0 to 0.3 eV": 0.53, "0 to 1.5 eV": 0.73}, "shares_at_the_fermi_level_percent": {"Pt 5d": 74, "Mo 4d": 21, "the rest": 5}, "states_at_the_fermi_level_per_eV_per_atom_of_its_element": {"Mo 4d": 0.88, "Pt 5d": 0.51, "Zn 3d": 0.003}}, "ground_state": {"method": "r²SCAN", "program": "our DFT code", "energy_above_hull_meV_per_atom": 0, "magnetic_order": "antiferromagnetic"}, "notes_on_the_results": {"notes": ["Within 1.5 eV of the Fermi level the density of states, per eV and atom and averaged over about 0.1 eV, is highest (1.07) at +0.85 eV. It stays above half of that from +0.18 to +1.28 eV. Within 1.5 eV of the Fermi level it is lowest (0.47) at +1.40 eV."]}, "run_times": {"this_property": ["Our DFT code, r²SCAN single point with density of states (16 atoms, 243 k-points, 1,445-point k-mesh for the density of states, spin-polarised): 79 s on 16 vCPUs (AMD EPYC)."]}}